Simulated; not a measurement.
{"formula": "TiNb2Te4", "space_group": "C2/m", "property": "relaxed structure and formation energy", "method": {"name": "r²SCAN", "program": "dft", "known_error": "On compounds other than oxides and halides in our tests, it missed measured formation enthalpies by 0.06 eV per atom and volumes by 1.6% on average. Its competing phases and elements may have used one too. Put on one zero, their energies agreed within 0.13 meV per atom in nine of ten, but about one magnetic run in fifty ended in another state."}, "notes": ["A learned potential took the relaxation's first steps, and DFT finished it. No distortion of lower symmetry was looked for, except any that an order of spins or orbitals brings, so the crystal may be unstable against one.", "The values with spin–orbit coupling rest on a further run, with no atom moved and the spins started along c. All the others leave it out.", "The hull is built from a list of measured and predicted phases of these elements, in the same method. Most of those were relaxed by a learned potential and then loosely by DFT, which in a few left the potential's cell as it was.", "In our tests the cohesive energies of 22 transition metals missed by 0.4 eV per atom on average, and a compound carries its elements' errors in proportion.", "The states at the Fermi level are averaged over about 0.1 eV.", "A label such as Te1 counts that element's sites, in the structure's order.", "The formation energy is relative to ω-Ti (lower in r²SCAN than its usual form), bcc Nb and trigonal Te.", "Our list of phases has no other structure of this formula, so none was compared.", "r²SCAN can give a metal moments that are too large, or that the real one lacks, and can choose the wrong order."], "caution": "Some of these results are doubtful; see the notes after them.", "values": {"formation_energy_eV_per_atom": -0.655, "energy_above_hull_meV_per_atom": 5, "cohesive_energy_eV_per_atom": 4.46, "band_gap_eV": 0.0, "states_at_fermi_level_per_eV_per_atom": 0.46, "unenhanced_sommerfeld_coefficient_mJ_per_K2_per_mol_of_atoms": 1.08, "density_g_per_cm3": 7.16, "volume_Å3_per_atom": 24.67, "magnetic_order": "ferromagnetic", "kind_of_order_is_decided_in_this_method": false, "net_moment_μB_per_formula_unit": 1.31, "formation_energy_with_spin_orbit_eV_per_atom": -0.647, "band_gap_with_spin_orbit_eV": 0.0, "states_at_fermi_level_with_spin_orbit_per_eV_per_atom": 0.48, "dimensions_of_bonding": 3, "is_polar": false, "nearest_neighbours_Å": {"Nb–Te": 2.75, "Ti–Te": 2.78}, "neighbours": {"Ti": "6 Te (2 at 2.78 and 4 at 2.87 Å) and 2 Nb at 3.54 Å [TiTe₆ octahedron, angles 81 to 99°]", "Nb": "6 Te at 2.75 to 3.09 Å, 2 Nb at 3.04 Å and 1 Ti at 3.54 Å [NbTe₆ octahedron, uneven bonds, angles 75 to 113°]", "Te1": "3 Nb (1 at 2.75 and 2 at 2.76 Å) and 1 Ti at 2.78 Å", "Te2": "2 Ti at 2.87 Å and 3 Nb (2 at 2.95 and 1 at 3.09 Å)"}, "shortest_distances_of_other_pairs_Å": {"Ti–Ti": 3.72}, "lowest_mixture_of_other_formulas": [{"formula": "Nb3Te4", "space_group": "P6_3/m", "share_of_atoms": 0.667, "formation_energy_eV_per_atom": -0.559, "structure_is_from": "the Materials Project"}, {"formula": "Ti3Te4", "space_group": "C2/m", "share_of_atoms": 0.333, "formation_energy_eV_per_atom": -0.864, "structure_is_from": "the Materials Project"}], "energy_above_that_mixture_meV_per_atom": 5}, "structure": {"cell": {"a": 15.021, "b": 3.722, "c": 6.815, "beta": 114.99}, "sites": [["Ti", "2a", 0, 0, 0], ["Nb", "4i", 0.2557, 0, 0.3291], ["Te", "4i", 0.1016, 0, 0.4476], ["Te", "4i", 0.3593, 0, 0.0224]], "relaxed_in": "r²SCAN", "before_relaxation": {"source": "a calculated one from the Alexandria database", "space_group": "C2/m", "cell": {"a": 14.972, "b": 3.683, "c": 6.836, "beta": 114.84}, "sites": [["Ti", "2a", 0, 0, 0], ["Nb", "4i", 0.2556, 0, 0.3278], ["Te", "4i", 0.0997, 0, 0.4443], ["Te", "4i", 0.3599, 0, 0.0268]]}}, "notes_on_the_results": {"notes": ["Through its 6 Te, Ti shares faces with 2 Nb, edges with 2 Ti, and corners with 12 Nb. Through its 6 Te, Nb shares a face with 1 Ti, edges with 6 Nb, and corners with 6 Ti.", "The relaxed crystal is itself among the listed phases, one from Alexandria.", "The magnetic order is undecided, since the lowest states are too close to rank with confidence."]}, "run_times": {"relaxation_and_ground_state": ["The learned potential PET-MAD, first guess at the structure, which DFT may not use (7 atoms): 10 s on 4 vCPUs (Intel Xeon).", "r²SCAN single point, 10 runs: from 7 s (7 atoms, 60 k-points, spin-polarised) to 1.8 min (7 atoms, 640 k-points, spin-polarised) on 4 vCPUs, summing to 4.2 min.", "r²SCAN single point, 7 runs (spin-polarised): from 8 s (14 atoms, 100 k-points, light settings) to 49 s (14 atoms, 120 k-points, light settings) on 16 vCPUs, summing to 3.0 min.", "r²SCAN single point (14 atoms, 320 k-points, spin-polarised): 3 s on one H100 GPU.", "r²SCAN relaxation (7 atoms, 240 k-points, spin-polarised, 7 steps): 14 s on 16 vCPUs (AMD EPYC).", "r²SCAN relaxation (14 atoms, 120 k-points, spin-polarised, 6 steps): 5 s on one H100 GPU.", "r²SCAN single point with band energies (7 atoms, 640 k-points, bands at 375 k-points, spin-polarised): 79 s on 4 vCPUs (Intel Xeon 6975P-C).", "r²SCAN single point with density of states (7 atoms, 135 k-points, 1,080-point k-mesh for the density of states, spin-polarised): 25 s on 4 vCPUs (Intel Xeon 6975P-C).", "r²SCAN+SOC single point with density of states (7 atoms, 135 k-points, 1,080-point k-mesh for the density of states): 4.6 min on 16 vCPUs (Intel Xeon).", "Together these used 2.5 vCPU-hours and 8 s of an H100."]}}